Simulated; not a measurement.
{"formula": "RbTl2ZnCl5", "space_group": "I4/mcm", "property": "electric field gradients and quadrupole couplings", "method": {"name": "r²SCAN+rVV10", "program": "dft", "known_error": "In our tests on 74 crystals, 83 quadrupole couplings of various elements lay typically 10% from the measured ones, and within 25% four times in five, though small ones can be far off."}, "notes": ["The gradients are for atoms at rest. Vzz is the tensor's principal value of largest size. A coupling is the size of eQVzz/h, for the isotope's tabulated quadrupole moment Q (Stone, IAEA, INDC(NDS)-0833, 2021). A site's number counts its element's sites in the structure's order.", "Spin–orbit coupling is left out, which can move the gradients at and beside Tl. In our tests it moved some heavy elements' by next to nothing, and Bi's in Bi₂Se₃ by over half.", "We haven't compared a gradient at Tl with measurement, so the known error doesn't cover it.", "The remaining notes are on the crystal's structure and ground state.", "Without spin–orbit coupling, the gap in r²SCAN+rVV10 of a halide of Tl or Pb is typically about 10% too narrow.", "With spin–orbit coupling a gap in r²SCAN+rVV10 is usually too narrow, so it needn't be nearer the real one than the gap without."], "values": {"sites": {"Rb": {"Vzz_1e21_V_per_m2": -0.111, "asymmetry": 0.0, "isotope": "87Rb", "quadrupole_coupling_size_MHz": 0.357, "highest_NQR_line_MHz": 0.179}, "Tl": {"Vzz_1e21_V_per_m2": -9.74, "asymmetry": 0.29}, "Zn": {"Vzz_1e21_V_per_m2": -1.12, "asymmetry": 0.0, "isotope": "67Zn", "quadrupole_coupling_size_MHz": 3.31, "highest_NQR_line_MHz": 0.993}, "Cl1": {"Vzz_1e21_V_per_m2": -3.11, "asymmetry": 0.0, "Vzz_axis": "along c", "isotope": "35Cl", "quadrupole_coupling_size_MHz": 6.14, "highest_NQR_line_MHz": 3.07}, "Cl2": {"Vzz_1e21_V_per_m2": 10.8, "asymmetry": 0.01, "Vzz_axis": "towards a neighbouring Zn", "isotope": "35Cl", "quadrupole_coupling_size_MHz": 21.3, "highest_NQR_line_MHz": 10.7}}}, "structure": {"cell": {"a": 8.321, "c": 14.403}, "sites": [["Rb", "4a", 0, 0, 0.25], ["Tl", "8h", 0.1576, 0.6576, 0], ["Zn", "4b", 0, 0.5, 0.25], ["Cl", "4c", 0, 0, 0], ["Cl", "16l", 0.1524, 0.6524, 0.3456]], "relaxed_in": "r²SCAN+rVV10", "starting_structure": "a calculated one from the Alexandria database"}, "ground_state": {"method": "r²SCAN+rVV10", "program": "dft", "energy_above_hull_meV_per_atom": 0, "magnetic_order": "none"}, "notes_on_the_results": {"notes": ["By Löwdin's projections, Cl1's p orbital along the axis of Vzz holds 1.93 electrons, and the two across it 1.80 each on average; Cl2's p orbital along the axis of Vzz holds 1.78 electrons, and the two across it 1.92 each on average. These counts move charge from anions to cations, so they compare only between sites with like neighbours, and to about 0.03 electron. In our tests an imbalance of under 0.2 electron followed the gradient poorly."]}, "run_times": {"this_property": ["r²SCAN+rVV10 single point with electric field gradients (18 atoms, 75 k-points): 57 s on 4 vCPUs (Intel Xeon).", "r²SCAN+rVV10 single point (18 atoms, 75 k-points): 67 s on 4 vCPUs (Intel Xeon).", "Together these used 8.3 vCPU-minutes."]}}